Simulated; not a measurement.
{"formula": "NaLaCdCl6", "space_group": "P-31c", "property": "effective masses", "method": {"name": "r²SCAN+rVV10 without spin–orbit coupling or phonons, as the bare bands' conductivity masses, averaged over each edge's carriers at 300 K", "program": "The DFT code and BoltzTraP2 26.3.1"}, "notes": ["A carrier's mass is the harmonic mean over directions.", "The distance to the next band is the least at one k-point, among the states within 0.1 eV of the edge.", "A density-of-states mass gives the effective density of states at 300 K, and can lie under the conductivity mass where a band isn't parabolic.", "The remaining notes are on the crystal's structure and ground state.", "The gap of a halide in r²SCAN+rVV10 is typically 25 to 35% too narrow, by our tests."], "caution": "Some of these results are doubtful; see the notes after them.", "values": {"electron_mass_mₑ": 7.1, "electron_masses_by_direction_mₑ": {"in the ab plane": 5.7, "along c": 14}, "electron_density_of_states_mass_mₑ": 3.5, "effective_density_of_conduction_states_at_300_K_per_cm3": 1.6e+20, "conduction_bottom_at": "Γ", "distance_to_the_next_conduction_band_eV": 0.0, "hole_mass_mₑ": 6.3, "hole_masses_by_direction_mₑ": {"in the ab plane": 19, "along c": 2.7}, "hole_density_of_states_mass_mₑ": 11, "effective_density_of_valence_states_at_300_K_per_cm3": 9.4e+20, "valence_top_at": "Γ", "distance_to_the_next_valence_band_eV": 0.0}, "structure": {"cell": {"a": 6.889, "c": 12.048}, "sites": [["Na", "2b", 0, 0, 0], ["La", "2c", "1/3", "2/3", 0.25], ["Cd", "2d", "2/3", "1/3", 0.25], ["Cl", "12i", 0.0185, 0.353, 0.6253]], "relaxed_in": "r²SCAN+rVV10", "starting_structure": "a calculated one from the Alexandria database"}, "ground_state": {"method": "r²SCAN+rVV10", "program": "dft", "energy_above_hull_meV_per_atom": 74, "magnetic_order": "none"}, "notes_on_the_results": {"notes": ["The interpolation failed our checks on a uniform k-mesh of 144 points, so these masses are from one of 405, with any finer points near the band edges."], "on_the_method": {"known_error": "We have no test on bands as narrow as its electrons' and holes', whose masses depend strongly on the functional, and whose real carriers often hop as small polarons."}}, "run_times": {"this_property": ["r²SCAN+rVV10 single point with band energies, 11 runs (18 atoms, 32 k-points): from 11 s (bands at 24 k-points) to 1.7 min (bands at 756 k-points) on 16 vCPUs (Intel Xeon), summing to 7.2 min.", "BoltzTraP2, band interpolation and Boltzmann transport (18 atoms, 30 bands, 292 irreducible k-points): 10 s on 4 vCPUs (AMD EPYC).", "BoltzTraP2, band interpolation and Boltzmann transport (18 atoms, 30 bands, 1,237 irreducible k-points): 77 s on 32 vCPUs (AMD EPYC).", "Together these used 2.6 vCPU-hours."]}}